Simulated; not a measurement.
{"material": "amorphous Al₀.₉Ta₀.₁O₁.₁₆N₀.₂₉ on monolayer WS₂", "family": "amorphous insulators on monolayer channels", "design": {"channel": "WS2", "host": "Al", "guest": "Ta", "share": 0.1, "nitrogen": 0.2}, "what": "band alignment of amorphous Al₀.₉Ta₀.₁O₁.₁₆N₀.₂₉ and monolayer WS₂, as the mean of 14 stacks", "method": "A stack is periodic, with one perfect trigonal prismatic sheet of 12 formula units between the two faces of a film of the insulator. The film was melted and quenched alone by the learned potential PET-MAD, with every mass set to 25 u, and four hydrogens on each face, which extra anions balance (two H₂O in an oxide). Restraints kept it within 21 Å, the anions apart, and each hydrogen on an anion near its face. That potential, with D3's dispersion, laid the sheet on the film and set the stack's height. Then r²SCAN+rVV10 relaxed its atoms for up to about eight steps at Γ, and r²SCAN at one other k-point lined up the sheet and the film's middle by the potentials at their atoms. The insulator's edges are medians over 6 cells of the glass alone, which PET-MAD quenched and r²SCAN relaxed. They are from PBE0 with 1/ε∞ of exact exchange, in one snapshot of PET-MAD's zero-point and 300 K vibrations. The sheet is cut from the 2H crystal, as r²SCAN+rVV10 relaxes that. Its edges are the free sheet's in HSE06, each moved as spin–orbit coupling moves r²SCAN's. The code is our DFT code, but for the crystal, the spin–orbit shifts and the glass's ε∞, which are VASP's. VASP is version 6.6.1, in our patched build r9 for the channel, and our patched build r10 for the permittivity. Stacks and cells of the glass are tested by their structures, with limits of our own, and those that fail are left out of the means. A stack fails if its film flew apart in the melt, if its film is polarised, if it holds a molecule of N₂, or if it partly crystallised. A cell of the glass fails for either of the last two reasons, and also counts as partly crystallised if neighbouring cations' bond-order vectors q₆ overlap by over 0.5 on average. One with a bond between two anions is also run in r²SCAN on 2×2×2 k-points, and fails unless it has a gap of at least 0.5 eV there. Any that fail several tests are counted under only one. The method's own check against measurements was made without these tests. A film counts as polarised if its ions' formal charges, such as −2 for O, add up to a dipole of over 15 e Å, or if its potential varies by over 1 eV with depth. That potential is r²SCAN's at the atoms, less the bulk glass's, averaged over each of six layers 3 Å deep, and without the part that the two surfaces share in the median of this design's films. In 3 of the 6 cells of the glass that count, the conduction edge passes over a different number of empty levels in the snapshot than at rest, so its shift with the vibrations is partly a change of level. PET-MAD gives forces in two ways, as the gradient of its energy and by a quicker direct prediction, which needn't agree with it. The glass alone was quenched with the gradient. The stacks, and the glasses in the method's own check against measurements, were quenched with the direct forces. The optical permittivity is from r²SCAN in VASP.", "check_against_measurements": {"summary": "This method failed its check, against 20 barriers for holes by photoemission on MoS₂ and WS₂ of one or more layers. A change of insulator was 1.31 eV off (root mean square), where 0.5 was allowed and predicting no change gives 1.28. The values were 1.0 eV off, and the worst, one each of TiO₂ and ZnO, 2.5 eV. Three changes of channel on silica were 0.95 eV off, against 0.57. Six conduction edges by internal photoemission were from 0.4 eV too low to 1.4 eV too high. These figures are from before hydrogen was tethered to the anions in the melt. The channel's gap, which the barrier for electrons subtracts, is unchecked, as are the density, the permittivity and the bonds.", "properties": {}}, "caveats": ["A stack has a gap if r²SCAN gives it over 0.3 eV at its one k-point. The others are averaged in, and the mean is unsound if they are the majority.", "By our own rule, a cell is partly crystallised if its cations' strongest Bragg peak is over half a perfect crystal's. Glassy ones have 0.15 to 0.4 of it, and some lie between.", "The hybrid's gaps of these glasses can miss those of real films by about 2 eV either way. Silica's is 9.9 eV against a measured 8.9 (Afanas'ev and Stesmans, 2000).", "The quick quench leaves defects in some films, such as molecules of water, or silicon with under four anions."], "caution": "Some of these results are doubtful; see the notes after them.", "against_photoemission": "This very pair wasn't compared. In the check's Al₂O₃ on monolayer WS₂, the barrier for holes is 0.32 eV above one group's measured value. Nitrogen moves the valence edge, and this design may miss by another amount.", "percent_of_stacks_with_a_gap": 100.0, "channel_gap_ev": 2.09, "values": {"electron_barrier_ev": 1.68, "hole_barrier_ev": 2.134, "insulator_gap_ev": 5.904, "density_g_cm3": 3.851, "optical_permittivity": 3.274}, "standard_errors_of_sampling": {"electron_barrier_ev": 0.135, "hole_barrier_ev": 0.135, "insulator_gap_ev": 0.088, "density_g_cm3": 0.045, "optical_permittivity": 0.033}, "standard_deviation_between_stacks_ev": 0.405, "with_the_glass_edges_from": {"r2scan": {"electron_barrier_ev": 1.021, "hole_barrier_ev": 0.903}, "hse06": {"electron_barrier_ev": 1.129, "hole_barrier_ev": 1.593}, "dielectric_dependent_pbe0_at_rest": {"electron_barrier_ev": 1.654, "hole_barrier_ev": 2.281}}, "tests_of_the_structures": {"stacks": {"calculated": 16, "passed": 14, "polarised": 2}, "cells_of_the_glass": {"calculated": 6, "passed": 6}}, "estimate_for_four_sheets": {"how": "No such stack was calculated. Four free sheets' edges are placed by the potentials at their outermost sheet's atoms, in the monolayer's line-up. They are from a 6×6 k-mesh, which can widen the gap by about 0.1 eV.", "electron_barrier_ev": 1.715, "hole_barrier_ev": 2.515, "channel_gap_ev": 1.674}, "definitions": "The barrier for holes is the channel's valence edge less the insulator's, and that for electrons is the insulator's conduction edge less the channel's. By our own rule, the glass's valence edge passes over one filled level for every 20 anions, which in oxides usually puts it 0.2 to 0.7 eV under the highest, and with nitrogen can put it further. Its conduction edge passes over up to as many empty levels that are spread over fewer than ten atoms.", "notes_on_the_results": {"caveats": ["The barriers rest on the dipoles of the film's faces, which the potential and the assumed amount of hydrogen set, and the standard errors leave that out. The potential feels no long-range field, and nothing keeps a film unpolarised. So a stack's barriers are for the film's middle, between faces whose own can differ by up to 1 eV in the stacks that count. An insulator that is grown on a sheet may meet it quite differently, and its screening of the sheet's gap isn't included."]}, "run_times": ["r²SCAN and HSE06 on the channel in our DFT code, 2 runs (3 to 12 atoms): 22 to 28 s each on 16 vCPUs (AMD EPYC, Intel Xeon).", "melt and quench of the film with PET-MAD, 16 runs (152 atoms): 901 to 2,633 s each on 4 vCPUs (AMD EPYC, Intel Xeon).", "relaxation of the sheet on the film with PET-MAD and D3, 16 runs (188 atoms): 543 to 1,011 s each on 4 vCPUs (AMD EPYC).", "r²SCAN+rVV10 relaxation of the stack in our DFT code, 16 runs (188 atoms): 51 to 199 s each on 16 vCPUs (AMD EPYC, Intel Xeon).", "melt, quench and vibrations of the glass with PET-MAD, on its energy's gradient, 6 runs (123 atoms): 2,535 to 4,511 s each on 4 vCPUs (Intel Xeon).", "r²SCAN relaxation of the glass in our DFT code, 6 runs (123 atoms): 158 to 336 s each on 16 vCPUs (AMD EPYC, Intel Xeon).", "levels of the glass in our DFT code, once with HSE06 and twice with dielectric-dependent PBE0, 6 runs (123 atoms): 156 to 333 s each on 16 vCPUs (AMD EPYC, Intel Xeon)."]}